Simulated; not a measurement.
{"formula": "CdIr2S4", "space_group": "Fd-3m", "property": "relaxed structure and formation energy", "method": {"name": "r²SCAN", "program": "dft", "known_error": "On compounds other than oxides and halides in our tests, it missed measured formation enthalpies by 0.06 eV per atom and volumes by 1.6% on average. Its competing phases and elements may have used any of our builds. Put on one zero, their energies agreed within 0.13 meV per atom in nine of ten, but about one magnetic run in fifty ended in another state."}, "notes": ["A learned potential took the relaxation's first steps, and DFT finished it. No distortion of lower symmetry was looked for, except any that an order of spins or orbitals brings, so the crystal may be unstable against one.", "The values with spin–orbit coupling rest on a further run, with no atom moved. All the others leave it out.", "The hull is built from a list of measured and predicted phases of these elements, in the same method. Most of those were relaxed by a learned potential and then loosely by DFT, which in a few left the potential's cell as it was.", "In our tests the cohesive energies of 22 transition metals missed by 0.4 eV per atom on average, and a compound carries its elements' errors in proportion.", "The formation energy is relative to hcp Cd, fcc Ir and orthorhombic S₈.", "Our list of phases has no other structure of this formula, so none was compared.", "The gap in r²SCAN is typically 20 to 30% too narrow, by our tests."], "values": {"formation_energy_eV_per_atom": -0.609, "energy_above_hull_meV_per_atom": 0, "cohesive_energy_eV_per_atom": 4.49, "band_gap_eV": 1.3, "gap_is_direct": false, "least_direct_gap_eV": 1.34, "density_g_per_cm3": 7.76, "volume_Å3_per_atom": 19.12, "magnetic_order": "none", "formation_energy_with_spin_orbit_eV_per_atom": -0.612, "band_gap_with_spin_orbit_eV": 1.32, "least_direct_gap_with_spin_orbit_eV": 1.32, "dimensions_of_bonding": 3, "is_polar": false, "nearest_neighbours_Å": {"Ir–S": 2.38, "Cd–S": 2.54}, "neighbours": {"Cd": "4 S at 2.54 Å [CdS₄ tetrahedron]", "Ir": "6 S at 2.38 Å [IrS₆ octahedron, angles 81 to 99°]", "S": "3 Ir at 2.38 Å and 1 Cd at 2.54 Å"}, "shortest_distances_of_other_pairs_Å": {"Ir–Ir": 3.62}, "lowest_mixture_of_other_formulas": [{"formula": "Ir2S3", "space_group": "Pbcn", "share_of_atoms": 0.714, "formation_energy_eV_per_atom": -0.505, "structure_is_from": "the Materials Project"}, {"formula": "CdS", "space_group": "P6_3mc", "share_of_atoms": 0.286, "formation_energy_eV_per_atom": -0.81, "structure_is_from": "the Materials Project"}], "energy_above_that_mixture_meV_per_atom": -18}, "structure": {"origin_choice": 2, "cell": {"a": 10.231}, "sites": [["Cd", "8a", 0.125, 0.125, 0.125], ["Ir", "16d", 0.5, 0.5, 0.5], ["S", "32e", 0.2685, 0.2685, 0.2685]], "relaxed_in": "r²SCAN", "before_relaxation": {"source": "a calculated one from the Open Quantum Materials Database", "space_group": "Fd-3m", "origin_choice": 2, "cell": {"a": 10.285}, "sites": [["Cd", "8a", 0.125, 0.125, 0.125], ["Ir", "16d", 0.5, 0.5, 0.5], ["S", "32e", 0.2692, 0.2692, 0.2692]]}}, "notes_on_the_results": {"notes": ["Through its 4 S, Cd shares corners with 12 Ir. Through its 6 S, Ir shares edges with 6 Ir, and corners with 6 Cd.", "The relaxed crystal is itself among the listed phases, one from OQMD.", "No moments survive from a start with parallel spins.", "The band gap is indirect, from a point near k = (1, 0.2, 0.2) to a point near k = (0.93, 0, 0). At their nearest, the two edges' k-points lie 0.18 Å⁻¹ apart. The least direct gap lies at a point near k = (0.94, 0, 0). Here k is in the reciprocal axes of the conventional cell."]}, "run_times": {"relaxation_and_ground_state": ["The learned potential PET-MAD, first guess at the structure, which DFT may not use (14 atoms): 16 s on 4 vCPUs (Intel Xeon).", "r²SCAN single point, 3 runs (14 atoms): from 7 s (3×3×3 k-mesh) to 19 s (4×4×4 k-mesh, spin-polarised) on 4 vCPUs (Intel Xeon), summing to 34 s.", "r²SCAN relaxation (14 atoms, 4×4×4 k-mesh, 4 steps): 17 s on 4 vCPUs (Intel Xeon).", "r²SCAN single point with band energies, 5 runs (14 atoms, 4×4×4 k-mesh): from 11 s (bands at 6 k-points) to 14 s (bands at 20 k-points) on 4 vCPUs (Intel Xeon), summing to 63 s.", "r²SCAN+SOC single point with band energies (14 atoms, 3×3×3 k-mesh, bands at 10 k-points): 6 s on 16 vCPUs (AMD EPYC).", "Together these used 10 vCPU-minutes."]}}